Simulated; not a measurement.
{"formula": "SrSnTeO6", "space_group": "P312", "property": "point defect", "of": {"defect": "O vacancy"}, "method": {"name": "r²SCAN supercell at one k-point, searched from several starting structures in PBEsol, corrected for its size, and set against HSE06's band edges", "program": "VASP 6.6.1, with our DFT code for the band edges and the permittivity, and pydefect 0.10.1 for the correction", "known_error": "Seven anion vacancies' levels were 0.6 eV from measured ones on average; formation energies were 0.5 eV off for Schottky and Frenkel pairs, nearly all in halides, and a like calculation of neutral oxygen vacancies was 0.8 eV off."}, "notes": ["Charges from +2 to 0 were calculated, in a supercell of 72 atoms whose images lie 10.6 Å apart. There, at one mean-value k-point, away from Γ, VASP relaxed six defect structures with PBEsol, and then, with r²SCAN, the best at each charge that the defect held. A relaxation stops, often at its first step in the second functional, once it is predicted to gain under 4 meV more in the first or 8 meV in the second, and that gain is counted. One that runs out of steps may have up to 50 meV left. The size correction (after Kumagai and Oba) uses a static permittivity of 7.1 to 9.5 by axis.", "The remaining notes are on the crystal's structure and ground state.", "The gap in r²SCAN is typically 20 to 30% too narrow, by our tests."], "caution": "Some of these results are doubtful; see the notes after them.", "values": {"host_band_gap_eV": 4.59, "stable_charges": [2, 1, 0], "further_charges_may_be_stable": true, "transition_levels": [{"charges": "+2/+1", "above_valence_band_eV": 1.94, "below_conduction_band_eV": 2.65}, {"charges": "+1/0", "above_valence_band_eV": 2.35, "below_conduction_band_eV": 2.24}], "formation_energy_with_fermi_level_at_valence_band_top_eV": {"+2": -2.34, "+1": -0.4, "0": 1.95}, "formation_energy_with_fermi_level_in_mid_gap_eV": 1.9, "growth_for_these_energies": {"favours_the_defect": "most", "chemical_potentials_from_elements_at_0_K_eV": {"O": -1.49}, "in_equilibrium_with": ["solid SnO₂ from the Materials Project", "solid SrSnO₃ from the Materials Project", "solid Sr₃Te₄O₁₁ from the Materials Project"]}, "opposite_growth": {"chemical_potentials_from_elements_at_0_K_eV": {"O": -1.1}, "in_equilibrium_with": ["O₂ gas at 1000 K and 1 bar"], "adds_to_formation_energy_eV": 0.39}, "unpaired_electrons": {"+2": 0, "+1": 1, "0": 0}, "capture_of_a_carrier": {"charge_before": 0, "captures": "hole", "zero_phonon_line_eV": 2.35, "relaxation_energy_eV": 1.22, "mean_phonon_energy_meV": 48, "huang_rhys_factor": 25.4, "classical_barrier_to_nonradiative_capture_eV": 0.26, "emission_peak_if_radiative_eV": 1.13, "emission_width_at_300_K_eV": 0.67}}, "structure": {"cell": {"a": 5.319, "c": 5.368}, "sites": [["Sr", "1a", 0, 0, 0], ["Sn", "1d", "1/3", "2/3", 0.5], ["Te", "1f", "2/3", "1/3", 0.5], ["O", "6l", 0.3847, 0.0186, 0.705]], "relaxed_in": "r²SCAN", "starting_structure": "a calculated one, made by putting other elements into a structure from the Materials Project or the Crystallography Open Database and relaxing it with the learned potential PET-OMat"}, "ground_state": {"method": "r²SCAN", "program": "our DFT code", "energy_above_hull_meV_per_atom": 0, "magnetic_order": "none"}, "notes_on_the_results": {"notes": ["Aligned by the mean electrostatic potential, HSE06's valence-band top lies 0.84 eV below r²SCAN's, and its conduction-band bottom 0.29 eV above r²SCAN's, whose gap is 3.46 eV with the supercell's settings. These values leave out spin–orbit coupling, which hardly changes the ground state's gap. Unless it is said below, a deep level stays put while those edges move, so its depth changes by that edge's shift.", "At a charge of +2, its nearest Te (at first 1.94 Å away) moves about 0.3 Å outwards, and its nearest Sn (at first 2.07 Å away) moves about 0.3 Å outwards. At a charge of +1, with one unpaired electron and 92% of the atoms' spin on four O and one Te, its nearest Te (at first 1.94 Å away) moves about 0.05 Å outwards, and its nearest Sn (at first 2.07 Å away) moves about 0.3 Å outwards. At a charge of 0, its nearest Te (at first 1.94 Å away) moves about 0.2 Å inwards, and its nearest Sn (at first 2.07 Å away) moves about 0.2 Å outwards.", "At a charge of 0 the defect can capture a hole from the valence-band top, which frees 2.35 eV. The atoms then move, by 3.5 amu^½ Å in mass-weighted distance, and give 1.22 eV to phonons, so the emission peaks at 1.13 eV. Of that relaxation, 0.38 eV is the correction for the cell's size, mostly for the ions' polarisation beyond it. The motion and its forces are only those within the cell. By the forces that set off that motion, the phonons' mean energy is 48 meV, and so the Huang–Rhys factor is 25. That makes the band 0.57 eV wide at half its height in the cold, and 0.67 eV at 300 K. The two states' parabolas cross 0.26 eV up, which is the classical barrier to capture without light. Any error in HSE06's gap passes into these energies. Stiff modes rule the phonons' mean energy, so the Huang–Rhys factor is a lower bound. The hole is taken from its band's edge, though by this method it first traps itself in this crystal, by 0.77 eV, which would lower the zero-phonon line by as much. In our tests in GaN, this method's emission peaks were 0.15 to 0.9 eV too low.", "No run was made at a negative charge, since the search stops where PBEsol shows no level of the defect's own for more electrons, so such a state isn't ruled out.", "O₂ is taken as no richer than at 1000 K and 1 bar, and all else is at 0 K. With the Fermi level less than 1.17 eV above the valence-band top its energy is below zero, so it would form until it had pushed the Fermi level back.", "HSE06 often makes so wide a gap too narrow, by a few tenths of an eV or, in the widest, by over 2 eV, so levels may lie further from one edge or both than is given, and one just inside the true gap may be missed. The edges' error also passes into the formation energies of charged states, and of those with a shallow or localised carrier."]}, "run_times": {"this_property": ["Our DFT code, r²SCAN single point (9 atoms, 81 k-points): 8 s on 4 vCPUs (AMD EPYC).", "Our DFT code, HSE06 single point with band energies (9 atoms, 4×4×4 k-mesh, bands at 1 k-point): 14 s on 16 vCPUs (Intel Xeon).", "Our DFT code, r²SCAN single point with band energies (9 atoms, 6×6×6 k-mesh, bands at 4 k-points): 16 s on 4 vCPUs (Intel Xeon Platinum 8259CL).", "Our DFT code, r²SCAN DFPT Γ-point phonons, permittivity and Born charges with their ground state (9 atoms, 81 k-points, further k-points of its own for the field's response): 53 s on 4 vCPUs (Intel Xeon 6975P-C).", "pydefect, finite-size charge corrections, 8 runs: 2 to 3 s each on 4 vCPUs, summing to 19 s.", "Its runs, timed or not, include those on the perfect crystal, and any on an element, but not those behind its hull of competing phases."]}}